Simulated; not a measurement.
{"formula": "InThNS2", "space_group": "P4/nmm", "property": "band gap", "method": {"name": "HSE06, without phonons or spin–orbit coupling, but for the values that name the coupling", "program": "dft", "known_error": "In our tests on 150 semiconductors to which it gave 1 to 4 eV, HSE06 missed the measured gap by 0.3 eV on average, and was up to about 1 eV too narrow in ionic ones."}, "notes": ["HSE06's band edges were sought on its k-mesh, at points where the ground state's bands lie at or near their edges, and where its own levels pointed to a narrower gap. So a place that symmetry doesn't fix is usually taken from those bands, and is only rough.", "The change that spin–orbit coupling makes to the gap is from HSE06 made self-consistent with it.", "Coordinates of k are in the reciprocal axes of the conventional cell."], "structure": {"origin_choice": 2, "cell": {"a": 4.023, "c": 12.992}, "sites": [["In", "2c", 0.25, 0.25, 0.3932], ["Th", "2c", 0.25, 0.25, 0.9087], ["N", "2a", 0.75, 0.25, 0], ["S", "2c", 0.25, 0.25, 0.2098], ["S", "2c", 0.25, 0.25, 0.5855]], "relaxed_in": "r²SCAN", "starting_structure": "a calculated one from the Alexandria database"}, "values": {"band_gap_eV": 1.19, "gap_type": "indirect", "valence_top_at": "near k = (0.29, 0.29, 0)", "conduction_bottom_at": "Z", "least_direct_gap_eV": 1.29, "least_direct_gap_at": "Z", "band_gap_with_spin_orbit_eV": 1.17, "gap_type_with_spin_orbit": "indirect, but nearly direct", "least_direct_gap_with_spin_orbit_eV": 1.18}, "ground_state": {"method": "r²SCAN", "program": "dft", "energy_above_hull_meV_per_atom": 29, "band_gap_eV": 0.62, "band_gap_with_spin_orbit_eV": 0.6, "magnetic_order": "none"}, "run_times": {"this_property": ["HSE06 single point with band energies, 2 runs (10 atoms): 10 s (16 k-points, bands at 2 k-points) and 27 s (147 k-points, bands at 3 k-points) on 16 vCPUs.", "HSE06+SOC single point with band energies (10 atoms, 16 k-points, bands at 2 k-points): 75 s on 16 vCPUs (Intel Xeon).", "Together these used 30 vCPU-minutes."]}}